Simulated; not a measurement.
{"formula": "Ca2Ti2O5Se2", "space_group": "C2/m", "property": "relaxed structure and formation energy", "method": {"name": "r²SCAN", "program": "dft", "known_error": "On oxides and halides in our tests, it missed measured formation enthalpies by 0.07 eV per atom and volumes by 1% on average. Its competing phases and elements may have used any of our builds. Put on one zero, their energies agreed within 0.13 meV per atom in nine of ten, but about one magnetic run in fifty ended in another state."}, "notes": ["The hull is built from a list of measured and predicted phases of these elements, in the same method. Most of those were relaxed by a learned potential and then loosely by DFT, which in a few left the potential's cell as it was.", "In our tests the cohesive energies of 22 transition metals missed by 0.4 eV per atom on average, and a compound carries its elements' errors in proportion.", "A label such as O1 counts that element's sites, in the structure's order.", "Our list of phases has no other structure of this formula, so none was compared."], "caution": "Some of these results are doubtful; see the notes after them.", "structure": {"cell": {"a": 5.333, "b": 5.327, "c": 12.468, "beta": 92.86}, "sites": [["Ca", "4i", 0.455, 0, 0.6976], ["Ti", "4i", 0.0169, 0, 0.1439], ["O", "2a", 0, 0, 0], ["O", "8j", 0.2283, 0.2518, 0.8133], ["Se", "4i", 0.0652, 0, 0.4119]], "relaxed_in": "r²SCAN", "before_relaxation": {"source": "a calculated one from the Alexandria database", "space_group": "C2/m", "cell": {"a": 5.373, "b": 5.37, "c": 12.695, "beta": 91.44}, "sites": [["Ca", "4i", 0.4775, 0, 0.7001], ["Ti", "4i", 0.0087, 0, 0.1426], ["O", "2a", 0, 0, 0], ["O", "8j", 0.2402, 0.251, 0.8147], ["Se", "4i", 0.0326, 0, 0.4081]]}}, "values": {"formation_energy_eV_per_atom": -2.8, "energy_above_hull_meV_per_atom": 102, "cohesive_energy_eV_per_atom": 5.78, "band_gap_eV": 0.35, "gap_is_direct": false, "least_direct_gap_eV": 0.7, "density_g_per_cm3": 3.89, "volume_Å3_per_atom": 16.08, "magnetic_order": "none", "dimensions_of_bonding": 3, "is_polar": false, "nearest_neighbours_Å": {"Ti–O": 1.79, "Se–Se": 2.34, "Ca–O": 2.35}, "neighbours": {"Ca": "4 O (2 at 2.35 and 2 at 2.40 Å) and 4 Se (1 at 2.96, 2 at 2.99 and 1 at 3.03 Å) [CaO₄Se₄ square antiprism]", "Ti": "5 O (1 at 1.79, 2 at 1.95 and 2 at 1.97 Å) [TiO₅ square pyramid]", "O1": "2 Ti at 1.79 Å (180° apart)", "O2": "2 Ti at 1.95 and 1.97 Å (148° apart) and 2 Ca at 2.35 and 2.40 Å", "Se": "1 Se at 2.34 Å and 4 Ca (1 at 2.96, 2 at 2.99 and 1 at 3.03 Å)"}, "shortest_distances_of_other_pairs_Å": {"Ca–Ti": 3.28, "Ti–Ti": 3.58, "Ca–Ca": 3.77}, "lowest_mixture_of_other_formulas": [{"formula": "CaTi2O5", "space_group": "Pbam", "share_of_atoms": 0.727, "formation_energy_eV_per_atom": -3.408, "structure_is_by_analogy": true}, {"formula": "CaSe", "space_group": "Fm-3m", "share_of_atoms": 0.182, "formation_energy_eV_per_atom": -2.324, "structure_is_from": "the Materials Project"}, {"formula": "Se", "share_of_atoms": 0.091}], "energy_above_that_mixture_meV_per_atom": 102}, "notes_on_the_results": {"notes": ["DFT reaches this structure both by itself and after a learned potential has taken the relaxation's first steps. No distortion of lower symmetry was looked for, except any that an order of spins or orbitals brings, so the crystal may be unstable against one.", "With a gap as narrow as this crystal's, r²SCAN can put the wrong valley lowest, as it does in Ge.", "Through its 4 O and 4 Se, Ca shares faces with 4 Ca, edges with 4 Ti, and corners with 4 Ca. Through its 5 O, Ti shares edges with 4 Ca, and corners with 5 Ti (Ti–O–Ti 148 to 180°).", "The formation energy is relative to fcc Ca, ω-Ti (lower in r²SCAN than its usual form), O₂ molecules and trigonal Se.", "No moments survive from a start with parallel spins.", "The band gap is indirect, from the zone-boundary point k = (0, 0, 0.5) to the zone-boundary point k = (1, 0, −0.5). The least direct gap lies at the zone-boundary point k = (0, 0, 0.5). Here k is in the reciprocal axes of the conventional cell.", "In r²SCAN, a gap as narrow as this crystal's is often half the real one, or less."]}, "run_times": {"relaxation_and_ground_state": ["The learned potential PET-MAD, first guess at the structure, which DFT may not use (11 atoms): 11 s on 4 vCPUs (Intel Xeon).", "r²SCAN single point, 4 runs (11 atoms): from 12 s (50 k-points, spin-polarised) to 19 s (256 k-points) on 4 vCPUs (AMD EPYC), summing to 63 s.", "r²SCAN relaxation, 2 runs (11 atoms): 10 s (98 k-points, 6 steps) and 16 s (196 k-points, 8 steps) on 16 vCPUs (AMD EPYC).", "r²SCAN single point with band energies (11 atoms, 128 k-points, bands at 191 k-points): 14 s on 16 vCPUs (AMD EPYC).", "r²SCAN single point with band energies, 2 runs (11 atoms, 128 k-points): 14 s (bands at 15 k-points) and 16 s (bands at 33 k-points) on 4 vCPUs (AMD EPYC).", "Together these used 18 vCPU-minutes."]}}